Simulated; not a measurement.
{"film": "amorphous In–Ga–Zn oxide (In:Ga:Zn = 1:3:2)", "defect": "an added H₂ molecule", "series": "H₂ molecules in amorphous In–Ga–Zn oxide (In:Ga:Zn = 1:3:2), from site to site", "method": "Plane-wave PAW DFT in our DFT code, at the one k-point (¼, ¼, ¼) and at the film's own fixed lattice. r²SCAN found the structures, with the middle of a smooth cutoff at 330 eV in the searches and then at 540 eV. HSE06, DD-PBE0 and HISS are single points at those structures, at 510 eV. DD-PBE0 has 1/ε∞ = 0.294 of exact exchange, by the film's calculated ε∞, and HISS is a double range-separated hybrid. An even number of electrons was relaxed without spin, and then tested for a lower magnetic state in r²SCAN, but in the hybrids only at saddles with a narrow gap. \"HSE06, relaxed\" is no single point, but has each structure converged again in HSE06. At each charge DFT relaxed starting structures about the site, and for a full shell that stayed there a learned potential proposed more. The lowest form at the site was taken, which needn't be the lowest in the cell. Where hops were searched, it then settled, step by step, into any lower minimum that it reaches with its electrons kept, either over less than 0.2 eV or, if that minimum is no hop away, by a way no higher than its lowest hop. Values are for the settled form unless they say otherwise. Only intact H₂ was searched, and a split pair may lie lower. Its turning is treated as a harmonic vibration, which is crude in a wide void. A formation energy has the Fermi level at the conduction edge, counts O from ½O₂ and H from ½H₂ at rest, and has Kumagai and Oba's correction for a charge's images. A level (q/q′) is the Fermi level at which those charges tie. Levels are counted from the same method's conduction edge in the perfect cell, with its atoms at rest, so a negative one is in the gap and a positive one in the band. That edge is at Γ, from a 2×2×2 mesh. Electrons that spread over more than a quarter of the atoms are the band's, and give no value. Atoms' shares and charges, lengths and harmonic wavenumbers are r²SCAN's. A free energy adds the ideal gas and three modes for each atom that comes or goes, and no other change in the film's vibrations or edges. To see whether the glass itself had relaxed, each full shell's form was undone, with any missing O put back in the best of up to 25 holes. A form one hop away wasn't, and may include such a gain. It's the end of one of the lowest few hops, and others may end lower. In, Ga and Zn count as bonded to O within 2.65, 2.35 and 2.5 Å, and to H within 2.45, 2.2 and 2.25. A bond to O is broken or made if it passes that by 0.15 Å on both sides. Coordinates are in Å from the O, the vacant site, the H or the middle of two H.", "film's_making": "The film is modelled by 8 cubic, periodic and stoichiometric cells of 168 atoms, with no surface and no hydrogen of their own. A learned potential cooled each from a melt, at 10 K/ps from 1,900 to 700 K, at no pressure. r²SCAN relaxed the cells to zero pressure, though a cube keeps a shear stress of about 1 GPa, and aged them: it put a vacancy (neutral, and +2) or a proton at each O, or a hydride beside each metal atom, relaxed, undid that and relaxed again, and kept any form that was over 0.04 eV lower with no O–O or metal–metal bond. A wider search can still find lower ones. A sputtered or ALD film isn't made so, and its structure may differ.", "known_errors": "At 34 sites r²SCAN's search was repeated with twice the effort and another seed. Of their 60 forms, 49 kept their energy within 0.05 eV. Seven came out lower, by up to 0.4 eV (about 30% of r²SCAN's gap), and four higher, by up to 0.75. Forms in five compositions were relaxed again in cells eight times as large, in r²SCAN at the lower cutoff and with no new search. Some bare vacancies then gave their electrons to the band, and fell by 0.4 to 1.5 eV (30% of r²SCAN's gap or more), so the small cell can hold forms that a film wouldn't. They were all three neutral ones whose filled level lay within 0.3 eV of the conduction edge, three of 13 from there to 0.7, and seven of nine at +1 within 0.6, but none of 13 deeper forms. With electrons kept at the defect, 39 levels moved by 0.05 eV (root mean square; 4% of that gap), and 81 formation energies by 0.06, but 20 others, in which more than five atoms move over 0.5 Å, by 0.18 (15%). At the same structures, 16 r²SCAN levels differed in VASP by 0.04 eV, and 40 formation energies by 0.07 (root mean squares; 3 and 5% of the gap). From each method's conduction edge, 29 levels lay on average 0.57 eV higher in r²SCAN than in the RPA with G₀W₀'s edge, and 0.40 higher in HSE06 (19 and 14% of G₀W₀'s gap). DD-PBE0's and HISS's differed from the RPA's by 2 and 5% of it (root mean squares), though their gaps are 17% wider.", "lab_check": "We found no measured energy of H₂ in such a film, so that is unchecked. In crystalline ZnO, r²SCAN's harmonic H–H stretch was 1.4% under the one that measured lines imply.", "cell": {"atoms": "In12 Ga36 Zn24 O96", "side_Å": 12.82, "film's_density_g/cm³": 5.48}, "site": "cell 1, site 150, an O that was chosen beside its cell's widest void", "cell's_gap_eV": {"r²SCAN": 1.62, "HSE06": 2.77, "DD-PBE0": 3.9, "HISS": 3.68, "HSE06, relaxed": 2.83}, "charges": [{"charge": "0", "starting_structures": "33, of which 6 went to another place or bonding", "hydrogen_is": "H₂", "hydrogen": [{"nearest_O_Å": 2.221, "other_H_Å": 0.751, "Bader_charge_e": -0.01}, {"nearest_O_Å": 2.335, "other_H_Å": 0.751, "Bader_charge_e": -0.01}], "from_the_chosen_site_Å": 2.65, "film's_change": {"furthest_move": "O by 0.10 Å"}, "atoms_within_3.5_Å_xyz": "H -0.32 0.00 0.19; H 0.32 0.00 -0.19; O -2.48 -0.26 0.66; O 1.62 -0.84 -1.95; Ga -0.04 1.65 2.21; O 0.81 1.98 -1.78; Ga -0.68 1.14 -2.49; O 0.38 -0.01 2.84; Zn -2.45 -1.23 -0.99; O 1.79 -2.11 1.08; Zn 2.74 -1.23 -0.47; O -1.46 2.34 1.32; Zn 0.05 -2.98 0.72; O -1.64 -0.45 -2.58; O -1.22 -2.79 -0.62; O 1.34 2.59 1.28; O -1.71 2.25 -1.47; In -0.27 3.22 -0.27; Ga 2.11 -0.80 2.47", "H's_wavenumbers_cm⁻¹": [4236, 617, 547, 416, 349, 241], "formation_energy_eV": {"r²SCAN": 0.06, "HSE06": 0.17, "DD-PBE0": 0.15, "HISS": 0.09, "HSE06, relaxed": 0.17}, "to_add_for_a_free_energy_eV": {"for its H, against 0.05 bar of H₂": {"100 °C": 0.6, "250 °C": 0.8, "400 °C": 1.01}}}], "note_on_the_runs": "A run of rough relaxations has up to four, with the time of all and the steps of the longest.", "run_times": ["rough r²SCAN relaxations of a search, in our DFT code, 11 runs (168 to 170 atoms): 8 to 33 s each on one H200.", "relaxations with a learned potential, and not DFT (170 atoms): 6 s on one shared H100.", "r²SCAN relaxation and single point, in our DFT code, 2 runs (168 to 170 atoms): 14 to 15 s each on one H200.", "single points in HSE06, DD-PBE0, HISS, with the search for lower states, in our DFT code, 2 runs (168 to 170 atoms): 40 to 44 s each on one H200.", "HSE06 relaxation and single point, in our DFT code, 2 runs (168 to 170 atoms): 22 to 25 s each on one H200.", "r²SCAN force constants by finite differences, in our DFT code (170 atoms): 16 s on one H200.", "the molecule H₂ in each method, in our DFT code (2 atoms): 68 s on one H200.", "single points in r²SCAN, HSE06, DD-PBE0, HISS, with the search for lower states, in our DFT code (168 atoms): 123 s on one H200.", "single points in HSE06, with the search for lower states, in our DFT code (168 atoms): 35 s on one H200."]}